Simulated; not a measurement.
{"subject": "Segregation of N as an interstitial to the Σ9 (221)[1-10] symmetric tilt boundary of NiAl (CsCl type)", "series": ["Guests as interstitials at the Σ9 (221)[1-10] symmetric tilt boundary of NiAl (CsCl type), in which the guest changes", "N as an interstitial at the grain boundaries of NiAl (CsCl type), in which the boundary changes"], "method": "Plane-wave PAW r²SCAN, at a cutoff of 510 eV, with no spin–orbit coupling, zero-point energy or entropy. The periodic cell has 168 sites and one guest for every 0.74 nm² of the boundary, 8.6 Å from its images. Its size is fixed, and its second boundary, whose atoms are held, is 13.9 Å away. The learned potential PET-MAD proposed forms at the boundary from 66 starts. r²SCAN relaxed 6 of those forms, mostly the likeliest to be lowest. The perfect crystal, in a cell of 128 sites, was searched likewise. The potential also started the guest on the host's sites, with that atom pushed into a hole or onto the face, and in further holes. Forms that DFT found lower from those are included. Throughout, the perfect crystal included, the guest is an added atom. It may prefer another sort of site, which isn't compared here. A guest beside a vacancy wasn't tried, and a large one may lie lower there. Relaxations ran to 0.015 eV/Å, looser than the program's default, on 5 k-points with a Gaussian smearing of 0.25 eV. Each energy is a single point on 30 k-points, at a smearing of 0.15 eV, with a search for lower electronic states, extrapolated to no smearing. In those the program solves a few k-points and interpolates to the rest, which isn't its default, and the search's trials take a coarser mesh. The other cells' meshes are about as dense. The other methods are such single points on r²SCAN's lowest structures, scaled to their own volume of NiAl: PBEsol (480 eV, lengths × 0.9993) and RPBE (480 eV, lengths × 1.0186). Neighbours are an element's atoms up to 1.25 times as far as its nearest. A segregation energy is a form's energy less that of the guest's lowest form in the perfect crystal, so a negative one means that the boundary binds it. Whether the guest would dissolve or precipitate isn't tested.", "known_errors": "In our tests on 6 cases in conducting compounds, twice the area moved the lowest segregation energy by 0.03 eV on average (3% of the mean size, and at most 0.05 eV), and the change in the work of separation by 0.02 eV on average (2% of the mean size, and at most 0.03 eV). Harder searches on other potentials found a form over 0.05 eV lower, in the bulk or at the boundary, in 1 of 20 random cases, and on the faces in 1 of 20. The wider cells were of NiAl, RuAl and TiN, the searches were in those, ZrN and TaN, and neither had a silicide or an antisite. An added guest in a conducting compound has many forms. ", "lab_check": "Too few measurements could be compared to pass or fail our segregation energies in conducting compounds. Against the only one, a loosely measured free energy in NiAl, r²SCAN bound the guest too strongly, by 438% of the measured size.", "clean_boundary": {"method": "r²SCAN", "crystal": "CsCl type", "sigma": 9, "disorientation_deg": 38.94, "energy_J_m2": 1.198, "excess_volume_A": 0.5, "roomiest_hole_radius_A": 2.11, "roomiest_hole_radius_in_the_bulk_A": 1.6, "repeat_in_coincidence_cells": 1, "found_by": "A search of 5,180 trials on interatomic potentials, ranked by the learned PET-MAD, varied the grains' slide, the boundary's number of atoms and its repeat, at the crystal's composition. r²SCAN relaxed the lowest candidates, and this is the lowest of those that ended soundly, or the simplest that ties with it. Another form lies within 3% of its energy."}, "in_the_perfect_crystal": [{"form": "interstitial", "r²SCAN": {"nearest_site_of_the_clean_cell_A": 1.43, "guest_to_neighbours_A": {"Ni": [1.85, 1.85], "Al": [1.98, 1.98, 1.98, 1.98]}, "guest_Voronoi_volume_A3": 7.3, "largest_move_of_the_host_A": 0.42, "guest_Bader_charge_e": -2.29}}, {"form": "interstitial", "r²SCAN": {"nearest_site_of_the_clean_cell_A": 1.43, "guest_to_neighbours_A": {"Al": [1.79, 1.79], "Ni": [2.0, 2.0, 2.0, 2.0]}, "guest_Voronoi_volume_A3": 7.2, "largest_move_of_the_host_A": 0.35, "guest_Bader_charge_e": -1.92, "above_the_lowest_eV": 0.16}}], "at_the_boundary": [{"form": "interstitial, 0.3 Å from the plane", "such_places_per_nm2": 4.06, "r²SCAN": {"nearest_site_of_the_clean_cell_A": 1.67, "guest_to_neighbours_A": {"Al": [1.93, 1.96, 2.05, 2.06, 2.11], "Ni": [1.94]}, "guest_Voronoi_volume_A3": 8.4, "largest_move_of_the_host_A": 0.27, "guest_Bader_charge_e": -2.48, "segregation_energy_eV": -1.35}}, {"form": "interstitial, 0.5 Å from the plane", "such_places_per_nm2": 8.13, "r²SCAN": {"nearest_site_of_the_clean_cell_A": 1.57, "guest_to_neighbours_A": {"Al": [1.82, 1.83, 1.88], "Ni": [2.11, 2.12]}, "guest_Voronoi_volume_A3": 9.6, "largest_move_of_the_host_A": 0.32, "guest_Bader_charge_e": -2.17, "segregation_energy_eV": -1.22}}, {"form": "interstitial, 1.6 Å from the plane", "such_places_per_nm2": 8.13, "r²SCAN": {"nearest_site_of_the_clean_cell_A": 1.72, "guest_to_neighbours_A": {"Ni": [1.89, 2.01], "Al": [1.95, 1.96, 1.97, 2.03]}, "guest_Voronoi_volume_A3": 8.0, "largest_move_of_the_host_A": 0.22, "guest_Bader_charge_e": -2.25, "segregation_energy_eV": -1.16}}, {"form": "interstitial, 1.3 Å from the plane", "such_places_per_nm2": 8.13, "r²SCAN": {"nearest_site_of_the_clean_cell_A": 1.74, "guest_to_neighbours_A": {"Al": [1.91, 1.94, 2.08, 2.21], "Ni": [1.97, 2.01]}, "guest_Voronoi_volume_A3": 8.9, "largest_move_of_the_host_A": 0.2, "guest_Bader_charge_e": -2.19, "segregation_energy_eV": -1.06}}, {"form": "interstitial, 0.2 Å from the plane", "such_places_per_nm2": 4.06, "r²SCAN": {"nearest_site_of_the_clean_cell_A": 1.79, "guest_to_neighbours_A": {"Al": [1.98, 1.98, 2.01, 2.06, 2.2], "Ni": [2.03]}, "guest_Voronoi_volume_A3": 8.8, "largest_move_of_the_host_A": 0.27, "guest_Bader_charge_e": -2.35, "segregation_energy_eV": -0.97}}, {"form": "interstitial, 1.3 Å from the plane", "such_places_per_nm2": 4.06, "r²SCAN": {"nearest_site_of_the_clean_cell_A": 1.51, "guest_to_neighbours_A": {"Al": [1.83, 1.85], "Ni": [1.93, 1.97, 1.97]}, "guest_Voronoi_volume_A3": 9.2, "largest_move_of_the_host_A": 0.34, "guest_Bader_charge_e": -1.84, "segregation_energy_eV": -0.77}}], "lowest_form": {"segregation_energy_eV": {"r²SCAN": -1.35, "PBEsol": -1.28, "RPBE": -1.21}, "agreement": "The methods agree on the sign. In r²SCAN, PBEsol and RPBE the boundary binds the guest. They span 0.14 eV, or 10% of the largest."}, "cohesion": {"method": "The cell is parted at a weak cut, though not the weakest, by 13 Å of vacuum, with a dipole correction, and relaxed. The change in the work of separation is the guest's energy on the faces less that in its lowest form at the boundary (Rice and Wang's measure), so a positive one strengthens it and a negative one embrittles it. This is ideal brittle parting, with no plasticity, and it matters only as far as the guest gathers there. r²SCAN relaxed 5 of the potential's forms on the faces.", "lab_check": "Too few measurements could be compared to pass or fail our changes to cohesion in conducting compounds. r²SCAN had the right sign for 0 of 2 guests that mechanical tests find to strengthen NiAl's boundaries, or for 2 of 2 with the guest left where the cut finds it. No other compound was checked.", "doubts": ["Some of these results are doubtful; see the notes after them."], "with_the_guest_in_its_lowest_form_on_or_just_under_either_face": {"form": "added, 1.1 Å beneath the outermost plane of a face that ends in Ni, though open to the vacuum, near a site of Ni, whose atom it has pushed out", "r²SCAN": {"site_without_the_guest": {"neighbours": "4 Al at a mean 2.41 Å and 2 Ni at a mean 2.56 Å"}, "guest_to_the_pushed_atom_A": 4.42, "guest_off_that_site_A": 1.14, "guest_to_neighbours_A": {"Al": [1.88, 2.03, 2.03, 2.05, 2.29]}, "largest_move_of_the_host_but_for_the_pushed_atom_A": 0.32, "guest_Bader_charge_e": -2.5, "change_in_work_function_eV": -0.08, "segregation_energy_eV": -2.41}, "change_in_work_of_separation_eV_per_guest": {"r²SCAN": -1.05, "PBEsol": -0.91, "RPBE": -0.94}, "at_this_coverage": {"r²SCAN": {"J_m2": -0.23, "percent_of_the_clean_work": -5.6}}, "agreement": "The methods agree on the sign. In r²SCAN, PBEsol and RPBE it lowers the work of this parting, which may not be the easiest. They span 0.14 eV, or 13% of the largest."}, "with_the_guest_left_where_that_cut_finds_it": {"form": "added, 0.7 Å beneath the outermost plane of a face that ends in Ni", "r²SCAN": {"guest_to_neighbours_A": {"Ni": [1.79], "Al": [1.82, 1.98, 1.98]}, "guest_Voronoi_volume_A3": 12.2, "largest_move_of_the_host_A": 0.87, "guest_Bader_charge_e": -2.17, "change_in_work_function_eV": -0.03, "segregation_energy_eV": -1.58}, "change_in_work_of_separation_eV_per_guest": {"r²SCAN": -0.22, "PBEsol": -0.07, "RPBE": -0.18}, "at_this_coverage": {"r²SCAN": {"J_m2": -0.05, "percent_of_the_clean_work": -1.2}}, "agreement": "The methods agree on the sign. In r²SCAN, PBEsol and RPBE it lowers the work of this parting, which isn't the easiest. They span 0.15 eV, or 68% of the largest."}, "notes_on_the_results": {"doubts": ["In a form that counts on the faces, the pushed Ni atom lies 4.4 Å from the guest. So they're nearly two separate defects, which may gain more by parting further than was allowed.", "In r²SCAN, on the faces, the final single point has forces of up to 0.29 eV/Å, so the form may lie somewhat lower."]}}, "structure": {"about": "The lowest form at the boundary, relaxed in r²SCAN, in Å, from the guest outwards. The boundary is normal to z.", "cell": [[6.075, 6.075, 0.0], [-6.075, 6.075, 0.0], [0.0, 0.0, 27.729]], "atoms": "N 0.00 0.00 0.00; Al -0.01 -1.80 0.70; Ni 0.00 0.52 1.87; Al 0.00 -0.73 -1.82; Al 2.03 0.28 -0.03; Al -2.04 0.28 -0.03; Al 0.00 2.11 0.09; Ni 2.11 -1.88 -1.32; Ni -2.11 -1.88 -1.32; Ni 2.06 0.58 -2.49; Ni -2.07 0.58 -2.49; Al 0.00 2.04 -2.68; Ni 2.06 2.10 1.65; Ni -2.07 2.10 1.65; Ni 2.00 2.61 -1.06; Ni -2.00 2.61 -1.06; Ni 0.00 -1.68 3.10; Ni 0.00 -3.40 -1.06; Al 2.03 -0.20 3.16; Al -2.03 -0.20 3.16; Al 0.00 2.98 2.62; Ni 0.00 0.00 -4.19; Ni 0.00 0.96 4.12; Ni 0.00 -2.74 -3.36; Al 2.02 -3.85 0.09; Al -2.02 -3.85 0.09; Ni 4.02 0.42 1.60; Ni -4.03 0.42 1.60; Ni 0.00 -4.01 1.69; Ni 0.00 4.21 -1.23; Al 4.02 -1.76 0.62; Al -4.03 -1.76 0.62; Al 2.02 -3.02 2.62; Al -2.03 -3.03 2.62; Al 2.03 -1.41 -3.78; Al -2.03 -1.41 -3.77; Al 4.08 -0.73 -1.92; Al -4.08 -0.73 -1.92; Ni 2.03 3.29 -3.37; Ni -2.04 3.30 -3.37; Al 2.01 -4.04 -2.67; Al -2.02 -4.04 -2.67; Al 2.02 1.32 -4.77; Al -2.03 1.32 -4.77; Al 2.03 2.35 4.35; Al -2.03 2.35 4.35; Ni 4.07 -1.67 3.07; Ni -4.07 -1.67 3.07; Al 0.00 -1.00 5.42; Al 0.00 -3.73 4.36; Ni 2.02 -2.29 4.89; Ni -2.02 -2.29 4.89; Ni 4.06 0.96 3.99; Ni -4.06 0.96 3.99; Al 0.00 -5.82 0.05; Ni 0.00 2.67 -5.17; Ni 4.06 0.01 -4.26; Ni -4.07 0.01 -4.26; Al 0.00 4.66 -3.76; Ni 0.00 -5.49 -2.45; Al 0.00 -2.04 -5.69; Ni 2.02 0.37 5.81; Ni -2.03 0.37 5.81; Ni 0.00 3.79 4.88; Ni -2.03 -0.72 -6.14; Ni 2.03 -0.72 -6.15; Ni 2.02 -3.40 -5.18; Ni -2.03 -3.40 -5.18; Al 0.00 1.75 6.35; Al 0.00 5.87 3.07; Al 0.00 0.64 -6.61; Al 0.00 -4.74 -4.74; Al 4.04 -0.98 5.37; Al -4.05 -0.98 5.37; Al 2.02 4.03 -5.70; Al -2.02 4.03 -5.70; Ni 0.00 -3.02 6.77; Ni -2.02 2.00 -7.13; Ni 2.02 2.00 -7.14; Al 4.05 1.73 6.30; Al -4.05 1.73 6.30; Ni 2.03 3.08 6.76; Ni -2.03 3.08 6.76; Al 2.02 -1.65 7.27; Al -2.02 -1.65 7.27; Ni 0.00 -0.30 7.78; Al 4.05 0.65 -6.63; Al -4.05 0.65 -6.63; Ni 0.00 -5.71 5.78; Ni 0.00 5.38 -6.13; Ni 0.00 -4.07 -7.12; Ni 0.00 -1.38 -8.09; Al 0.00 3.34 -7.58; Al 2.03 -2.74 -7.59; Al -2.03 -2.74 -7.59; Al 0.00 4.43 7.26; Al 2.02 1.04 8.20; Al -2.03 1.04 8.20; Ni 4.04 -0.30 7.74; Ni -4.04 -0.30 7.74; Al -2.02 -0.02 -8.50; Al 2.02 -0.02 -8.50; Ni 0.00 2.41 8.73; Ni 0.00 1.27 -9.00; Ni -4.05 -1.38 -8.10; Ni 4.05 -1.38 -8.10; Al 0.00 -2.34 9.15; Al 0.00 -5.05 8.19; Ni 2.02 -3.68 8.71; Ni -2.02 -3.68 8.71; Ni 2.02 -1.01 9.65; Ni -2.02 -1.01 9.65; Ni 4.05 1.26 -9.00; Ni -4.05 1.26 -9.00; Al 2.03 3.75 9.14; Al -2.03 3.75 9.14; Al 0.00 -3.36 -9.53; Al -2.02 2.72 -9.53; Al 2.03 2.72 -9.53; Al 0.00 0.41 10.13; Ni -2.02 -1.96 -9.87; Ni 2.02 -1.96 -9.87; Al 0.00 6.05 -8.49; Ni 0.00 4.12 -9.87; Al 0.00 -0.81 -10.79; Ni 2.03 1.76 10.51; Ni -2.03 1.76 10.51; Ni 0.00 5.06 9.65; Al 4.05 0.40 10.12; Al -4.05 0.40 10.12; Ni 2.02 0.66 -10.79; Ni -2.03 0.66 -10.79; Ni 0.00 -4.33 10.51; Al 0.00 2.04 -11.25; Al -4.05 -0.81 -10.79; Al 4.05 -0.81 -10.79; Ni 0.00 -1.58 11.44; Al 0.00 3.03 11.23; Al 2.02 -3.05 11.22; Al -2.02 -3.05 11.22; Ni 0.00 -5.42 -10.79; Al -2.02 -4.04 -11.25; Al 2.03 -4.04 -11.25; Al 2.03 -0.28 11.99; Al -2.03 -0.28 11.99; Ni 4.05 -1.58 11.44; Ni -4.05 -1.58 11.44; Ni -2.02 -1.44 -12.24; Ni 2.03 -1.44 -12.24; Ni 0.00 -3.10 -12.18; Ni 0.00 0.82 12.64; Ni -2.02 2.97 -12.18; Ni 2.03 2.97 -12.18; Ni 0.00 4.64 -12.24; Ni -2.02 2.42 12.81; Ni 2.03 2.42 12.81; Ni -4.05 0.82 12.64; Ni 4.05 0.82 12.64; Al 0.00 5.79 11.99; Ni 0.00 -3.65 12.81; Al -2.02 0.75 -13.22; Al 2.03 0.75 -13.22; Al 0.00 -1.28 -13.81; Al 0.00 2.86 -13.76; Al 0.00 -5.33 -13.22; Al -2.02 -3.22 -13.76; Al 2.03 -3.22 -13.76; Al -4.05 -1.28 -13.81; Al 4.05 -1.28 -13.81"}, "run_times": ["relaxations with the learned potential PET-MAD, which propose the guest's sites, 4 runs (128 to 168 atoms): 113 to 372 s each on 16 vCPUs (AMD EPYC, Intel Xeon).", "r²SCAN relaxation, 12 runs (128 to 169 atoms): 128 to 410 s each on 8 vCPUs (AMD EPYC).", "r²SCAN single point, with a search for lower electronic states, in the DFT code, 5 runs (128 to 169 atoms): 34 to 89 s each on one H200.", "PBEsol stresses of the perfect crystal, for its lattice, in the DFT code (2 atoms): 5 s on 16 vCPUs (AMD EPYC).", "PBEsol single point, with a search for lower electronic states, in the DFT code, 2 runs (129 to 169 atoms): 22 to 43 s each on one H100.", "PBEsol single point, with a search for lower electronic states, in the DFT code, 3 runs (128 to 169 atoms): 19 to 48 s each on one H200.", "RPBE stresses of the perfect crystal, for its lattice, in the DFT code (2 atoms): 7 s on 16 vCPUs (AMD EPYC).", "RPBE single point, with a search for lower electronic states, in the DFT code, 3 runs (128 to 169 atoms): 21 to 41 s each on one H100.", "r²SCAN single point, with a search for lower electronic states, in the DFT code, 7 runs (168 to 169 atoms): 603 to 1,307 s each on 16 vCPUs (AMD EPYC, Intel Xeon).", "PBEsol single point, with a search for lower electronic states, in the DFT code, 2 runs (168 to 169 atoms): 457 to 491 s each on 16 vCPUs (AMD EPYC).", "RPBE single point, with a search for lower electronic states, in the DFT code, 3 runs (168 to 169 atoms): 25 to 43 s each on one H200.", "RPBE single point, with a search for lower electronic states, in the DFT code (168 atoms): 542 s on 16 vCPUs (AMD EPYC).", "r²SCAN relaxation (168 atoms): 281 s on 16 vCPUs (Intel Xeon).", "r²SCAN relaxation, 5 runs (168 to 169 atoms): 13 to 16 s each on one H200.", "r²SCAN relaxation, 3 runs (168 to 169 atoms): 15 to 17 s each on one H100.", "r²SCAN single point, with a search for lower electronic states, in the DFT code (169 atoms): 120 s on one H100."]}